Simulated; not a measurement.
{"formula": "LaMnNi4", "space_group": "Cmmm", "property": "optical response and colour of a metal", "method": {"name": "r²SCAN", "program": "dft", "known_error": "In our tests on 21 metals, its reflectance near 633 nm missed the measured one by 4 percentage points in the median, but by 19 to 28 in copper, TiN and AuAl₂, and in an earlier test by 38 in VN."}, "notes": ["The spectrum is that of independent particles, without local fields or spin–orbit coupling. The free electrons' damping isn't calculated, but taken as 0.1 eV. The transitions between bands are smeared by 0.1 eV, and their lifetimes, which would smooth peaks and dips, are left out.", "A reflectance is a flat surface's at normal incidence, and the colour is that of its mirror reflection in daylight. They and ε are means over polarisations. The film is free-standing and has that mean ε, and the sunlight is AM1.5G. The sphere is far smaller than the wavelength, and a value for a range is a mean over photon energy.", "These are the figures of the magnetic order that is given, and can change much with that order. The plasma energy and colour can be far off if the moments are false. r²SCAN misplaces the f levels of La, so the transitions from or to them are unreliable.", "The lowest plasmon is taken as the first energy at which ε₁ rises through zero with an ε₂ under 2, or under 5 if that zero is sharp. The strongest peak of energy loss can lie far higher. Over 8 eV ε₁ often grazes zero, so the plasmon can be many eV wide, and another zero could have counted. Its energy hasn't been tested against measurement.", "The remaining notes are on the crystal's structure and ground state.", "r²SCAN can give a metal moments that are too large, or that the real one lacks, and can choose the wrong order."], "structure": {"cell": {"a": 5.062, "b": 8.678, "c": 4.034}, "sites": [["La", "2a", 0, 0, 0], ["Mn", "2c", 0.5, 0, 0.5], ["Ni", "4f", 0.25, 0.25, 0.5], ["Ni", "4i", 0, 0.3231, 0]], "relaxed_in": "r²SCAN", "starting_structure": "a guess, made by putting other elements into another crystal's structure, and relaxing or resizing it with learned potentials"}, "values": {"unscreened_plasma_energy_of_free_electrons_eV": 3.9, "least_unscreened_plasma_energy_over_polarisations_eV": 3.61, "polarisation_of_plasmon_and_onset": "along c", "lowest_plasmon_eV": 8.34, "interband_onset_eV": null, "reflectance_percent": {"450 nm": 55, "550 nm": 56, "633 nm": 59, "650 nm": 60}, "permittivity_at_633_nm": {"ε1": -3.9, "ε2": 21}, "interband_ε2": {"0.5 eV": 43, "0.75 eV": 44, "1 eV": 46, "1.25 eV": 35, "1.5 eV": 30, "2 eV": 20, "3 eV": 14, "5 eV": 7.5}, "plasmonic_quality_−ε1/ε2_at_633_nm": 0.19, "colour_CIELAB": {"L*": 80, "a*": 2, "b*": 1, "C*": 2}, "sunlight_absorbed_by_an_opaque_piece_percent": 39, "daylight_through_a_10_nm_film_percent": 23, "width_of_hyperbolic_range_eV": 0.0, "absorption_of_a_small_sphere_in_water_um2_per_um3": {"400 to 700 nm": 15, "700 to 1350 nm": 4.2}, "mean_interband_ε2_from_800_to_2500_nm": 40}, "ground_state": {"method": "r²SCAN", "program": "dft", "energy_above_hull_meV_per_atom": 19, "magnetic_order": "ferromagnetic"}, "notes_on_the_results": {"notes": ["The free electrons' plasma energy is 3.90 eV (3.6 along a, 3.6 along b and 4.4 along c). The plasmon is given for light polarised along c, where the crystal conducts best. With the transitions between bands, the lowest plasmon lies at 8.34 eV, where that polarisation's ε₁ rises through zero and ε₂, with the free electrons' part, is 1.9.", "For light polarised along c, the ε₂ of the transitions between bands is already over 1 at 0.3 eV, the lowest energy that is looked at, so no onset is given. A clear window, in which it stays under 1 just above the plasmon, is looked for only where the plasmon lies under 5 eV.", "At 633 nm, depending on the polarisation, it reflects 58% along a, 58% along b and 60% along c, a contrast of 2 points.", "The absorption of a small sphere of it in water has no strong, clear peak between 0.5 and 5 eV, but rises to 71 μm² per μm³ by 5 eV. The sphere's plasmon needs ε₁ near −3.5 and a small ε₂.", "From 0.55 eV to 1.76 eV, ε₁ is negative for one polarisation and positive for another, and that is the widest of several such stretches. But to count as hyperbolic it has to be larger in size than ε₂ in both, and no such range is 0.05 eV wide. Within that stretch it comes nearest at 1.03 eV, where ε is 0.01 + 47i along a, 11 + 42i along b and −14 + 51i along c."]}, "run_times": {"this_property": ["r²SCAN single point with independent-particle optics (6 atoms, 960 k-points, 480-point k-mesh for the optics, 118 bands, k·p interpolation between the k-points, spin-polarised): 3.3 min on 4 vCPUs (AMD EPYC)."]}}